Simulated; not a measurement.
{"formula": "NdSeF", "space_group": "P4/nmm", "property": "surface energy and band edges", "of": {"face": "(1 1 1)", "termination": "Nd, with Se at 0.36 Å beneath it as cut"}, "method": {"name": "r²SCAN on a slab, with HSE06 for the band edges that are marked so", "program": "our DFT code", "known_error": "In our tests on ten faces, ionisation energies were on average 0.4 eV off in HSE06 and 0.8 in r²SCAN, and up to 1.1 and 1.7 too low (MgO), and seven faces' affinities 0.3 and 0.4 eV off on average, and up to 0.9 and 1.2; the surface energy is untested."}, "notes": ["The cut breaks 9.1 Nd–F (2.55 Å) and 9.1 Nd–Se (3.02 Å) bonds per nm², for the two new faces together.", "The band edges leave out the 4f levels of Nd, which may really lie in the gap and set the ionisation energy or the affinity.", "The slab is bare and stoichiometric. A learned potential (PET-OMat) chose its cut and starting positions, from which r²SCAN relaxed it, with its middle held. A reconstruction may have been missed.", "The remaining notes are on the crystal's structure and ground state.", "Nd is calculated as trivalent, with its 4f electrons held in the core, so their moment and levels are left out. Its PAW file is pslibrary's, regenerated with an added f projector that was set by agreement with VASP.", "The gap in r²SCAN is typically 20 to 30% too narrow, by our tests."], "caution": "The crystal's structure or ground state is in some doubt; see the notes after the results.", "values": {"surface_energy_J_per_m2": 0.69, "ionisation_energy_eV": 4.5, "electron_affinity_eV": 3.14, "ionisation_energy_hse06_eV": 4.74, "electron_affinity_hse06_eV": 3.0, "gap_at_face_eV": 1.37, "tensile_surface_stress_averaged_over_directions_N_per_m": 0.9, "outer_atoms_move_out_from_slab_middle_A": {"Nd": -0.37}}, "structure": {"origin_choice": 2, "cell": {"a": 4.042, "c": 7.156}, "sites": [["Nd", "2c", 0.25, 0.25, 0.2168], ["Se", "2c", 0.25, 0.25, 0.6474], ["F", "2a", 0.75, 0.25, 0]], "relaxed_in": "r²SCAN", "starting_structure": "a calculated one from the Materials Project", "slab": {"atoms": 42, "thickness_A": 18.6, "surface_cell": {"a": 5.72, "b": 8.22, "gamma": 69.7}}}, "ground_state": {"method": "r²SCAN", "program": "our DFT code", "energy_above_hull_meV_per_atom": 0, "magnetic_order_without_4f_moments": "none"}, "notes_on_the_results": {"notes": ["The remaining notes are on the crystal's structure and ground state.", "Only estimates put some other structures of this formula higher, so one may still be lower. They rest partly on a stored DFT result in VASP's r²SCAN+rVV10, shifted by a fit to the scale of our DFT code's r²SCAN, and partly on a structure that a learned potential relaxed, and DFT didn't."]}, "run_times": {"this_property": ["The learned potential PET-OMat, first guess at the structure, which DFT may not use (6 atoms): 6 s on 4 vCPUs (AMD EPYC).", "The learned potential PET-OMat, screening and relaxations of candidate slabs, 3 runs (at most 128 atoms): from 40 s (1 face) to 2.0 min (12 faces) on 16 vCPUs (AMD EPYC), summing to 3.4 min.", "Our DFT code, r²SCAN relaxation in a fixed cell, 2 runs (16 k-points, cell with vacuum): 15 s (12 atoms, 4 steps) and 17 s (18 atoms, 2 steps) on 4 vCPUs (AMD EPYC).", "Our DFT code, r²SCAN relaxation in a fixed cell, 6 runs (cell with vacuum): from 13 s (24 atoms, 8 k-points, 5 steps) to 27 s (42 atoms, 9 k-points, 5 steps) on 16 vCPUs (AMD EPYC), summing to 2.1 min.", "Our DFT code, r²SCAN single point, 11 runs: from 5 s (6 atoms, 100 k-points) to 29 s (24 atoms, 15 k-points, cell with vacuum) on 4 vCPUs (AMD EPYC), summing to 2.9 min.", "Our DFT code, r²SCAN single point, 4 runs (cell with vacuum): from 16 s (30 atoms, 16 k-points) to 28 s (42 atoms, 16 k-points) on 16 vCPUs (AMD EPYC), summing to 78 s.", "Our DFT code, r²SCAN single point with band energies, 4 runs (cell with vacuum): from 11 s (18 atoms, 25 k-points, bands at 23 k-points) to 42 s (42 atoms, 16 k-points, bands at 26 k-points) on 16 vCPUs (AMD EPYC), summing to 2.0 min.", "Our DFT code, r²SCAN single point with band energies, 2 runs (6 atoms, bands at 1 k-point): 6 s (75 k-points) and 7 s (128 k-points) on 4 vCPUs (AMD EPYC).", "Our DFT code, HSE06 single point, 5 runs: from 22 s (6 atoms, 128 k-points) to 7.9 min (30 atoms, 9 k-points, cell with vacuum) on 16 vCPUs (AMD EPYC), summing to 16 min.", "Together these used 6.8 vCPU-hours.", "These runs were for 4 cuts of its faces together."]}}